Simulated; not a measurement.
{"formula": "BiVO4", "space_group": "I4_1/amd", "property": "the elastic constants, and the bulk, shear and Young's moduli", "method": {"name": "small strains, starting from the crystal as relaxed in r²SCAN", "program": "VASP 6.6.1", "run_in": "r²SCAN", "as_run": ["VASP strained the relaxed crystal, in r²SCAN."], "by_quantity": ["bulk modulus: r²SCAN, Hill's mean"], "in_general": "The cell is strained slightly along each independent direction, its atoms are relaxed, and the elastic constants are read from the stresses, in the ground state's own method and magnetic order. The moduli are Hill's means for a dense polycrystal at 0 K. They say how a perfect crystal gives at first, and nothing of when it yields or breaks. Our DFT code, VASP or ABINIT gives the forces and stresses, and our own scripts fit the constants to them. Outside our DFT code they also relax the atoms, and they correct VASP's stress for its cutoff."}, "notes": ["VASP strained the relaxed crystal, in r²SCAN."], "caution": "Some of these results are doubtful; see the notes after them.", "structure": {"origin_choice": 2, "cell": {"a": 7.308, "c": 6.44}, "sites": [["Bi", "4a", 0, 0.75, 0.125], ["V", "4b", 0, 0.25, 0.375], ["O", "16h", 0, 0.069, 0.2058]], "relaxed_in": "r²SCAN", "starting_structure": "a measured one from the Crystallography Open Database"}, "values": {"bulk_modulus_in_GPa": 124, "shear_modulus_in_GPa": 39, "Young's_modulus_in_GPa": 105}, "notes_on_the_results": {"notes": ["Elastic constants in GPa (atoms relaxed under strains of about 1%, x along a and y in the plane of a and b): C₁₁ = 205, C₁₂ = 45.6, C₁₃ = 90.6, C₃₃ = 288, C₄₄ = 38.5, C₆₆ = 10.2.", "A polycrystal, by Hill's mean: bulk modulus 124 GPa, shear modulus 38.6 GPa, Young's modulus 105 GPa, Poisson's ratio 0.36. The crystal is so anisotropic that the mean is only a rough guide, since Reuss's and Voigt's bounds put the shear modulus between 28.4 and 48.9 GPa."]}, "run_times": {"this_calculation": ["The learned potential PET-OMat, finite-difference Hessian to precondition DFT's relaxation, 4 runs (12 atoms): 10 s each on 4 vCPUs (AMD EPYC), summing to 40 s.", "VASP, r²SCAN relaxation in a fixed cell for the elastic constants, 4 runs (12 atoms, 5×5×5 k-mesh): from 7.9 min (3 steps) to 13 min (5 steps) on 16 vCPUs (AMD EPYC), summing to 40 min.", "Together these used 11 vCPU-hours."]}}